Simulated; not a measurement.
{"formula": "Ir2CrGa", "space_group": "P4/mmm", "property": "optical response and colour of a metal", "method": {"name": "r²SCAN", "program": "dft", "known_error": "In our tests on 21 metals, its reflectance near 633 nm missed the measured one by 4 percentage points in the median, but by 19 to 28 in copper, TiN and AuAl₂, and in an earlier test by 38 in VN."}, "notes": ["The spectrum is that of independent particles, without local fields or spin–orbit coupling. The free electrons' damping isn't calculated, but taken as 0.1 eV. The transitions between bands are smeared by 0.1 eV, and their lifetimes, which would smooth peaks and dips, are left out.", "A reflectance is a flat surface's at normal incidence, and the colour is that of its mirror reflection in daylight. They and ε are means over polarisations. The film is free-standing and has that mean ε, and the sunlight is AM1.5G. The sphere is far smaller than the wavelength, and a value for a range is a mean over photon energy. The dip is the lowest clear local minimum from 390 to 750 nm, and its place is only rough.", "These are the figures of the magnetic order that is given, and can change much with that order. The plasma energy and colour can be far off if the moments are false.", "The lowest plasmon is taken as the first energy at which ε₁ rises through zero with an ε₂ under 2, or under 5 if that zero is sharp. The strongest peak of energy loss can lie far higher. Over 8 eV ε₁ often grazes zero, so the plasmon can be many eV wide, and another zero could have counted. Its energy hasn't been tested against measurement.", "The remaining notes are on the crystal's structure and ground state.", "r²SCAN can give a metal moments that are too large, or that the real one lacks, and can choose the wrong order."], "structure": {"cell": {"a": 2.834, "c": 6.829}, "sites": [["Ir", "2g", 0, 0, 0.2544], ["Cr", "1c", 0.5, 0.5, 0], ["Ga", "1d", 0.5, 0.5, 0.5]], "relaxed_in": "r²SCAN", "starting_structure": "a calculated one from the Alexandria database"}, "values": {"unscreened_plasma_energy_of_free_electrons_eV": 4.45, "least_unscreened_plasma_energy_over_polarisations_eV": 3.93, "polarisation_of_plasmon_and_onset": "across c", "lowest_plasmon_eV": 16.29, "interband_onset_eV": null, "reflectance_percent": {"450 nm": 57, "550 nm": 52, "633 nm": 55, "650 nm": 55}, "permittivity_at_633_nm": {"ε1": 1.8, "ε2": 24}, "dip_in_reflectance": {"wavelength_nm": 540, "reflectance_percent": 52}, "interband_ε2": {"0.5 eV": 42, "0.75 eV": 47, "1 eV": 38, "1.25 eV": 43, "1.5 eV": 40, "2 eV": 23, "3 eV": 29, "5 eV": 8.3}, "colour_CIELAB": {"L*": 78, "a*": 3, "b*": -3, "C*": 4}, "sunlight_absorbed_by_an_opaque_piece_percent": 40, "daylight_through_a_10_nm_film_percent": 20, "width_of_hyperbolic_range_eV": 0.0, "absorption_of_a_small_sphere_in_water_um2_per_um3": {"400 to 700 nm": 8.9, "700 to 1350 nm": 4.0}, "mean_interband_ε2_from_800_to_2500_nm": 42}, "ground_state": {"method": "r²SCAN", "program": "dft", "energy_above_hull_meV_per_atom": 0, "magnetic_order": "antiferromagnetic"}, "notes_on_the_results": {"notes": ["The free electrons' plasma energy is 4.45 eV (4.7 across c and 3.9 along c). The plasmon is given for light polarised across c, where the crystal conducts best. That polarisation's ε₁ first rises through zero at 0.87 eV, but with an ε₂ of 32 that is too damped to count as a plasmon. The lowest zero that is sharp, or has little loss, is the plasmon at 16.29 eV.", "Up to 8 eV, the mean ε₂ of the transitions between bands has local peaks of 48 at 0.7 eV, 44 at 1.3 eV and 29 at 2.9 eV. For light polarised across c, the ε₂ of the transitions between bands is already over 1 at 0.3 eV, the lowest energy that is looked at, so no onset is given. A clear window, in which it stays under 1 just above the plasmon, is looked for only where the plasmon lies under 5 eV.", "At 633 nm, by axis, ε is 8.1 + 20i across c and −11 + 31i along c. Depending on the polarisation, it reflects 49% across c and 67% along c, a contrast of 18 points.", "The absorption of a small sphere of it in water has no strong, clear peak between 0.5 and 5 eV, but rises to 64 μm² per μm³ by 5 eV. The sphere's plasmon needs ε₁ near −3.5 and a small ε₂.", "From 1.64 eV to 3.01 eV, ε₁ is negative for one polarisation and positive for another, and that is the widest of several such stretches. But to count as hyperbolic it has to be larger in size than ε₂ in both, and no such range is 0.05 eV wide. Within that stretch it comes nearest at 2.00 eV, where ε is 8.3 + 20i across c and −10 + 29i along c."]}, "run_times": {"this_property": ["r²SCAN single point with independent-particle optics (8 atoms, 800 k-points, 400-point k-mesh for the optics, 127 bands, k·p interpolation between the k-points, spin-polarised): 4.9 min on 4 vCPUs (Intel Xeon)."]}}